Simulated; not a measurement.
{"formula": "Rb2NiP2", "space_group": "Cmcm", "property": "refractive index and optical absorption", "method": {"name": "r²SCAN+rVV10 by independent particles, moved to HSE06's gap, without excitons, local fields, phonons or spin–orbit coupling", "program": "dft"}, "notes": ["The onsets share the error of HSE06's gap. In our tests on eight compounds of Cr, Fe, Co or Ni without moments, HSE06's gap was always wider than the measured one, by 0.5 to 2.3 eV, about as much as it lay above plain r²SCAN's.", "Coordinates of k are in the reciprocal axes of the conventional cell."], "caution": "Some of these results are doubtful; see the notes after them.", "values": {"refractive_index_at_long_wavelengths": 2.54, "electronic_permittivity": 6.45, "refractive_index_at_589_nm": 3.05, "refractive_index_at_589_nm_by_polarisation": {"along a": 2.76, "along b": 2.83, "along c": 3.5}, "birefringence_at_long_wavelengths": 0.338, "birefringence_at_589_nm": 0.739, "abbe_number": null, "onset_of_direct_absorption_at_1_per_μm_eV": 2.28, "onset_above_band_gap_eV": 0.42, "onset_of_direct_absorption_at_10_per_μm_eV": 2.51, "direct_absorption_at_589_nm_per_μm": 0.48, "efficiency_of_an_ideal_solar_cell_0.5_μm_thick_by_direct_absorption_percent": 15.9}, "structure": {"cell": {"a": 6.61, "b": 13.91, "c": 5.695}, "sites": [["Rb", "4c", 0, 0.2131, 0.25], ["Rb", "4c", 0, 0.5896, 0.25], ["Ni", "4a", 0, 0, 0], ["P", "8g", 0.1646, 0.9042, 0.25]], "relaxed_in": "r²SCAN+rVV10", "starting_structure": "a calculated one from the Materials Project"}, "ground_state": {"method": "r²SCAN+rVV10", "program": "dft", "energy_above_hull_meV_per_atom": 0, "magnetic_order": "none"}, "notes_on_the_results": {"notes": ["The shift to HSE06's gap, of 1.13 eV, is probably set by d or f levels. It would then be false for the other transitions, and this spectrum far from the real one.", "Every transition is moved up by 1.13 eV, which makes the least direct gap 1.99 eV, as in HSE06. The band gap in HSE06 is 1.86 eV, and without phonons nothing is absorbed between the two.", "The transition across r²SCAN+rVV10's least direct gap, at a point near k = (0.53, 0.22, 0), is forbidden or nearly so: its Kane energy 2|p|²/m is under 0.01 eV. The first transition at that point whose mean Kane energy is 1 eV or more lies 0.76 eV higher.", "Some polarisation reaches 1 per μm at 2.11 eV, and at 2.39 eV all of them do, a spread of 0.28 eV. By axis, it is first reached at 2.11 eV along a, 2.39 eV along b and 2.33 eV along c.", "Up to 9 eV, the mean ε₂, smoothed by 0.1 eV, has peaks of 10 at 2.9 eV, 6.2 at 4.3 eV, 4.8 at 5.7 eV and 4.7 at 7.5 eV.", "Light of 589 nm lies above the direct gap, so the index there is the real part of a complex one, which we haven't tested and which can change fast with the wavelength. The mean index rises by 1.0058 from 656 to 486 nm, for an Abbe number of 2.0, which doesn't count, since the crystal absorbs at or near those wavelengths.", "Sunlight (AM1.5G) offers 18.0 mA/cm² above the band gap of 1.86 eV, of which a film 500 nm thick on a mirror, with no reflection at its front, absorbs 11.2 by direct transitions. With only the radiative loss of a perfect absorber with that gap, a film's efficiency would be 15.9%. That is as uncertain as the absorption near the edge.", "The shift exceeds the gap that it corrects, so the strength of the absorption near the edge is uncertain.", "The remaining notes are on the crystal's structure and ground state.", "At its size, the gap in r²SCAN+rVV10 is typically 20 to 40% too narrow, by our tests, and can be under half the real one."], "on_the_method": {"known_error": "In our test on pyrite, in which so large a shift was set by d levels, this method put the edge of absorption over 1 eV too high."}}, "run_times": {"this_property": ["HSE06 single point with band energies (10 atoms, 75 k-points, bands at 7 k-points): 21 s on 16 vCPUs (AMD EPYC).", "r²SCAN+rVV10 single point with independent-particle optics (10 atoms, 120 k-points, 60-point k-mesh for the optics, 104 bands, k·p interpolation between the k-points): 39 s on 4 vCPUs (AMD EPYC).", "r²SCAN+rVV10 single point with independent-particle optics (10 atoms, 120 k-points, 1 k-point for the optics, 26 empty bands): 21 s on 4 vCPUs (AMD EPYC).", "Together these used 9.6 vCPU-minutes."]}}